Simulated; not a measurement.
{"material": "amorphous C₆₆H₂₆Si₈ at 2.274 g/cm³", "nominal_atomic_percent": {"C": 66.0, "H": 26.0, "Si": 8.0}, "how_its_cells_were_made": "Learned potentials (NEPs) cooled 6 melts of about 123 atoms (starting temperature 3900 to 4000 K) at 8.8 to 140 K/ps, at the stated density. Of several coolings of each, the amorphous one of lowest energy was annealed by the learned potential PET-MAD. The amorphous ones were 6 from NEP89. VASP, in r²SCAN+rVV10 without spin, then relaxed each glass's atoms at 0 K. Springs hindered gas molecules from forming while it was hot. The density is an input. So fast a quench leaves far more dangling bonds than a real film has, and the composition may really crystallise or unmix.", "cell": "Number 3 of 6. One cell's values scatter about the glass's.", "atoms_in_the_cell": {"C": 82, "H": 32, "Si": 10}, "structure": {"method": "A learned potential's quench, last relaxed in r²SCAN+rVV10 by our DFT code.", "cubic_cell_side_angstrom": 9.823, "positions_angstrom": {"C": [[5.06, 4.44, 4.37], [0.07, 2.45, 0.3], [5.82, 5.25, 8.2], [2.28, 2.21, 3.51], [2.44, 6.51, 3.79], [5.48, 6.69, 8.39], [9.53, 6.19, 1.92], [1.51, 8.96, 6.78], [3.99, 6.82, 5.81], [0.87, 3.38, 4.93], [2.57, 0.06, 4.65], [7.52, 0.99, 6.68], [1.27, 4.54, 2.93], [1.11, 1.99, 5.45], [2.02, 1.35, 4.56], [6.17, 5.38, 1.13], [6.94, 4.72, 7.49], [8.28, 2.28, 0.5], [0.53, 9.1, 2.44], [5.15, 0.12, 6.69], [0.59, 0.18, 1.27], [4.77, 4.3, 8.66], [7.53, 0.25, 3.74], [4.85, 7.89, 2.42], [6.43, 8.57, 0.68], [2.07, 5.13, 4.0], [1.71, 5.65, 8.61], [4.44, 3.44, 7.53], [4.08, 8.18, 3.53], [9.36, 4.66, 6.63], [0.8, 1.57, 6.69], [6.3, 0.83, 4.45], [1.01, 0.31, 7.35], [7.63, 0.42, 2.23], [1.96, 6.49, 7.42], [6.42, 0.27, 5.88], [8.22, 5.56, 7.11], [6.02, 7.71, 7.51], [0.24, 3.93, 7.63], [7.8, 6.53, 6.05], [7.73, 2.45, 6.32], [9.59, 4.39, 5.31], [3.81, 6.87, 4.31], [5.25, 8.84, 7.66], [0.69, 0.51, 8.7], [0.65, 1.66, 1.45], [6.42, 4.04, 0.94], [5.26, 8.85, 1.53], [3.77, 0.62, 2.56], [9.17, 5.34, 4.3], [3.26, 3.41, 6.79], [7.72, 9.05, 1.33], [7.74, 3.69, 0.4], [0.69, 9.47, 0.02], [1.46, 7.76, 7.56], [4.85, 5.81, 3.81], [0.4, 2.53, 7.68], [4.33, 8.74, 8.72], [4.55, 0.21, 1.47], [0.71, 3.9, 0.25], [6.8, 3.39, 7.0], [3.26, 1.99, 2.53], [6.96, 7.62, 6.41], [3.55, 3.03, 1.56], [5.5, 2.9, 6.88], [6.93, 8.72, 5.57], [7.96, 1.67, 1.84], [1.1, 3.14, 3.44], [8.62, 2.51, 2.84], [9.81, 5.33, 3.08], [7.57, 8.71, 4.36], [0.93, 4.53, 8.74], [3.11, 5.92, 6.67], [0.11, 2.37, 2.68], [4.3, 7.34, 9.1], [8.2, 7.58, 3.91], [3.5, 9.5, 3.62], [1.99, 4.38, 5.11], [0.4, 1.85, 8.87], [2.74, 4.55, 6.27], [2.13, 8.93, 5.55], [8.35, 6.47, 4.75]], "H": [[5.96, 4.04, 3.88], [4.99, 6.44, 5.97], [4.87, 1.02, 7.24], [3.78, 5.77, 7.5], [8.42, 0.76, 4.16], [0.44, 9.65, 3.37], [8.34, 9.35, 0.49], [7.65, 2.57, 5.25], [1.46, 8.52, 2.5], [5.81, 6.33, 3.96], [8.16, 3.14, 3.58], [3.88, 4.82, 9.01], [7.91, 1.66, 9.5], [2.42, 7.95, 5.31], [1.63, 7.14, 4.18], [5.43, 0.4, 3.99], [7.32, 0.87, 7.75], [3.07, 2.48, 6.28], [2.43, 6.71, 2.72], [8.47, 0.47, 6.5], [8.74, 2.65, 6.52], [4.31, 9.74, 6.03], [2.84, 1.26, 9.4], [4.25, 3.74, 4.2], [5.28, 4.48, 5.43], [6.37, 9.16, 9.59], [3.97, 7.79, 6.28], [6.21, 1.91, 4.34], [1.72, 1.84, 1.38], [0.69, 6.37, 1.45], [5.3, 2.29, 6.02], [7.61, 3.85, 9.14]], "Si": [[4.82, 6.08, 2.03], [8.7, 6.52, 8.79], [2.76, 6.52, 0.14], [4.21, 0.71, 9.56], [0.82, 7.74, 9.29], [4.97, 2.98, 0.35], [9.04, 5.0, 0.58], [8.91, 7.9, 2.29], [2.23, 4.34, 1.34], [6.72, 6.83, 0.05]]}}, "density": {"method": "It's an input.", "g_per_cm3": 2.27}, "pressure": {"method": "The static pressure at that density, in r²SCAN+rVV10 by our DFT code.", "known_error": "It was within 1.5 GPa of VASP's in 19 films. It depends on the quench, and isn't a prediction of a deposited film's stress.", "gpa": 10.0}, "thermal_conductivity": {"method": "Calculated by the harmonic theory of Allen and Feldman, in r²SCAN+rVV10 without spin, by our plane-wave PAW DFT code. That relaxed the cell's atoms again at its volume, to 0.003 eV/Å, and found its force constants by perturbation theory, at 500 eV and the k-point (¼, ¼, ¼). They were interpolated to 4×4×4 wavevectors. The long-ranged forces of the Born charges are left out in this cell, where the filled and empty levels at that k-point, which may be a defect's, lie within 0.5 eV, and the levels there are smeared by 0.05 eV. A mode's diffusivity sums its couplings to the others by the heat flux, and we gave that sum's delta function a Gaussian's standard deviation of 2.4 meV, which is four spacings of the lower half of the modes. The modes have Bose–Einstein statistics, and the structure is frozen at every temperature. Anharmonicity, the long free paths of sound waves, any electrons' heat and a film's interfaces are left out.", "known_error": "It failed its check, and can read far too low. For 17 films of silicon nitride, silicon and carbon at room temperature, it gave a median 0.7 of the measured value, and 0.4 to 1.0 for eight in ten. It told them apart no better than one constant does. Hydrogenated silicon came out at a third of the measured value, and a bulk diamond-like carbon at under a tenth. Three carbon films read 0.8 to 1.5 at room temperature, and 0.4 to 0.9 at 100 K.", "at_300_k_w_per_m_k": 1.15, "along_x_y_and_z_at_300_k_w_per_m_k": [0.855, 1.5, 1.09], "by_temperature_w_per_m_k": {"100 K": 0.399, "150 K": 0.647, "200 K": 0.853, "250 K": 1.02, "300 K": 1.15, "400 K": 1.34, "500 K": 1.46, "600 K": 1.54}}, "run_times": ["r²SCAN+rVV10 relaxation, perturbation theory and Allen–Feldman sums in our DFT code (124 atoms): 542 s on 16 vCPUs (AMD EPYC)."]}